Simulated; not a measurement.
{"formula": "RbAgLaBr5", "space_group": "C2/c", "property": "Bader charges", "method": {"name": "r²SCAN+rVV10, with Bader's analysis of the density", "program": "our DFT code", "known_error": "In our tests on over 100 crystals, our DFT code's and VASP's mean charges of an element differed by 0.01 e in the median, and by about 0.3 e at most, in perchlorates, where our DFT code's match a calculation with all the electrons."}, "notes": ["A Bader charge is not an oxidation state: in a salt it's usually smaller, and in an alloy it also counts how the atoms share the space.", "Our own script averages the atoms' charges, and gives any maximum of the density on a bond between two like atoms of a non-metal or metalloid to those atoms.", "The remaining notes are on the crystal's structure and ground state.", "r²SCAN+rVV10 puts Cu's and Ag's filled d levels too high, so such a compound's gap is typically 1 to 2 eV too narrow, and can close."], "values": {"mean_charges_e": {"Rb": 0.86, "Ag": 0.5, "La": 2.02, "Br": -0.68}, "mean_basin_volumes_Å3": {"Rb": 30.0, "Ag": 25.0, "La": 21.8, "Br": 42.2}}, "structure": {"cell": {"a": 9.168, "b": 12.812, "c": 10.489, "beta": 108.32}, "sites": [["Rb", "4e", 0, 0.3713, 0.25], ["Ag", "4e", 0, 0.6729, 0.25], ["La", "4a", 0, 0, 0], ["Br", "4e", 0, 0.1037, 0.25], ["Br", "8f", 0.132, 0.1984, 0.6169], ["Br", "8f", 0.1835, 0.4284, 0.9659]], "relaxed_in": "r²SCAN+rVV10", "starting_structure": "a calculated one from the Alexandria database"}, "ground_state": {"method": "r²SCAN+rVV10", "program": "our DFT code", "energy_above_hull_meV_per_atom": 94, "magnetic_order": "none"}, "run_times": {"this_property": ["Our DFT code, r²SCAN+rVV10 single point with Bader charges (16 atoms, 84 k-points): 26 s on 16 vCPUs (Intel Xeon)."]}}